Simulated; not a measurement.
{"formula": "GaMo4S8", "space_group": "F-43m", "property": "the gap and the moments in a hybrid functional", "method": {"name": "a hybrid functional, starting from the crystal as relaxed in r²SCAN", "program": "dft", "settings": {"hybrid": "PBE0"}, "run_in": "PBE0", "as_run": ["The DFT code calculated the crystal as relaxed in r²SCAN, with no atom moved and in its magnetic order, in PBE0, which has 25% exact exchange at every range, with the rest of exchange and correlation from PBE."], "in_general": "Bands and any moments are made self-consistent in the hybrid from the ground state's magnetic order, with atoms held and without spin–orbit coupling. The less a crystal screens, the more exact exchange it needs. In our tests against 125 nonmagnetic solids' measured gaps, HSE06 was mostly nearer where PBE0 gave under 5 eV, which averaged 0.5 too wide. PBE0 was nearer above. Beyond 6.5 eV both fell short. The DFT code gives the levels and the moments, and our own scripts find the band edges among them."}, "notes": ["The DFT code calculated the crystal as relaxed in r²SCAN, with no atom moved and in its magnetic order, in PBE0, which has 25% exact exchange at every range, with the rest of exchange and correlation from PBE."], "values": {"band_gap_by_PBE0_in_eV": 1.56}, "structure": {"cell": {"a": 9.79}, "sites": [["Ga", "4a", 0, 0, 0], ["Mo", "16e", 0.3984, 0.3984, 0.3984], ["S", "16e", 0.135, 0.135, 0.135], ["S", "16e", 0.6331, 0.6331, 0.6331]], "relaxed_in": "r²SCAN", "starting_structure": "a measured one from the Crystallography Open Database"}, "notes_on_the_results": {"notes": ["Band gap (PBE0): 1.56 eV, indirect, from X to W. Both edges belong to the minority spin. The least direct gap within one spin is 1.59 eV, at X. r²SCAN's own gap is 0.21 eV, from X to Γ, and its least direct gap within one spin is 0.26 eV.", "Moments in PBE0: Mo 0.18 (0.17 before) μB, with a net moment of 1.00 μB per formula unit."]}, "run_times": {"this_calculation": ["PBE0 single point (13 atoms, 3×3×3 k-mesh, spin-polarised): 34 s on 16 vCPUs (Intel Xeon).", "PBE0 single point with band energies, 2 runs (13 atoms, 3×3×3 k-mesh, spin-polarised): 53 s (bands at 7 k-points) and 2.2 min (bands at 5 k-points) on 16 vCPUs (AMD EPYC).", "Together these used 58 vCPU-minutes."]}}